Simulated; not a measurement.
{"formula": "GdScSi", "space_group": "I4/mmm", "property": "plasma frequency and Fermi velocity", "method": {"name": "r²SCAN", "program": "The DFT code and BoltzTraP2 26.3.1", "known_error": "In our tests on 28 metals, its plasma frequencies missed the measured ones by 13% in the median and were mostly too high, most of all in the magnets Fe and FeSn, at 1.7 and 2.6 times the measured."}, "notes": ["BoltzTraP2 interpolated the bands from 161 irreducible k-points. The sums over the Fermi surface are at 300 K, without spin–orbit coupling. The plasma frequency is Drude's, unscreened. All electrons are taken to have one mean free path λ, which isn't calculated. Correlations that make electrons heavier are left out.", "These are the figures of the magnetic order that is given, and can change much with that order.", "The remaining notes are on the crystal's structure and ground state.", "r²SCAN can choose the wrong magnetic order in a metal."], "values": {"plasma_frequency_eV": 2.31, "rms_fermi_velocity_1e5_m_per_s": 3.25, "resistivity_times_mean_free_path_1e-16_ohm_m2": 32.2, "lowest_plasma_frequency_eV": 1.58, "highest_plasma_frequency_eV": 2.6, "resistivity_times_mean_free_path_along_best_axis_1e-16_ohm_m2": 25.6, "resistivity_times_mean_free_path_along_worst_axis_1e-16_ohm_m2": 66.6, "spin_polarisation_of_current_percent": 60}, "structure": {"cell": {"a": 4.225, "c": 15.597}, "sites": [["Gd", "4e", 0, 0, 0.1784], ["Sc", "4c", 0, 0.5, 0], ["Si", "4e", 0, 0, 0.3759]], "relaxed_in": "r²SCAN", "starting_structure": "a calculated one from the Materials Project"}, "ground_state": {"method": "r²SCAN", "program": "dft", "energy_above_hull_meV_per_atom": 0, "magnetic_order": "ferromagnetic"}, "notes_on_the_results": {"notes": ["The plasma frequency is 2.60 eV in the ab plane and 1.58 along c, with a root mean square of 2.31.", "The resistivity times λ is 25.6 × 10⁻¹⁶ Ω m² in the ab plane and 66.6 along c, with a harmonic mean of 32.2.", "The mean plasma frequency is 2.07 eV for the majority spin and 1.03 eV for the minority spin, which add in squares. In these sums the two spins have 0.36 and 0.09 states per eV and atom, with root-mean-square velocities of 3.25 and 3.26 × 10⁵ m/s. With one relaxation time, the current's spin polarisation is 60%, in favour of the majority spin."]}, "run_times": {"this_property": ["r²SCAN single point with band energies, 3 runs (6 atoms, 800 k-points, spin-polarised): from 12 s (bands at 60 k-points) to 19 s (bands at 320 k-points) on 16 vCPUs (AMD EPYC), summing to 46 s.", "BoltzTraP2, band interpolation and Boltzmann transport, 2 runs (6 atoms, 10 bands): 4 s (60 irreducible k-points) and 4 s (161 irreducible k-points) on 4 vCPUs (AMD EPYC).", "Together these used 13 vCPU-minutes."]}}